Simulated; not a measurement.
{"formula": "VCr2Ga", "space_group": "Ama2", "property": "surface energy and work function", "of": {"face": "(1 0 0)", "termination": "half a plane of Cr, with VCrGa at 1.21 Å beneath it as cut", "pattern": "1 of 2 that end so"}, "method": {"name": "r²SCAN on a slab", "program": "dft", "known_error": "In our r²SCAN tests on four faces of Fe and Ni, work functions were 0.25 to 1.0 eV too low, and Fe's mean surface energy matched measurement; other magnets' are untested."}, "notes": ["The slab was started in the crystal's magnetic order, and no other was tried at the face.", "The surface stress is rough: in our test on one face of a metal, it went from 0.8 to 1.9 N/m with the mesh and the thickness.", "The moments are sizes, for each element's outermost atoms, however deep those lie. Each is within a sphere whose radius is about 0.4 of its atom's shortest bond, so a change in that bond at the face changes the value by that alone.", "The cut leaves half of one plane on each side, and a face that ends in a whole plane can have very different values.", "The cut breaks 17.2 Cr–Cr (2.42 to 2.95 Å), 17.2 Cr–Ga (2.65 to 2.76 Å), 17.2 V–Cr (2.90 to 3.02 Å), 8.6 V–Ga (2.76 Å) and 4.3 V–V (2.97 Å) bonds per nm², for the two new faces together.", "The slab is bare and stoichiometric. A learned potential (PET-OMat) chose its cut and starting positions, from which r²SCAN relaxed it. A reconstruction may have been missed, and no other thickness was tried.", "The remaining notes are on the crystal's structure and ground state.", "r²SCAN puts the magnetic metals Cr, Fe and Co too low in energy beside many of their compounds, so one that has been made can seem unstable, most of all where that element is among its competing phases.", "r²SCAN can give a metal moments that are too large, or that the real one lacks, and can choose the wrong order.", "r²SCAN's large moments on Cr made several metals' volumes over 5% too large in our tests."], "caution": "The crystal's structure or ground state is in some doubt; see the notes after the results.", "structure": {"cell": {"a": 4.832, "b": 6.831, "c": 6.81}, "sites": [["V", "4b", 0.25, 0.1248, 0], ["Cr", "4a", 0, 0, 0.3772], ["Cr", "4b", 0.25, 0.3699, 0.2592], ["Ga", "4b", 0.25, 0.2459, 0.6293]], "relaxed_in": "r²SCAN", "starting_structure": "a calculated one from the Open Quantum Materials Database", "slab": {"atoms": 48, "thickness_A": 14.5, "surface_cell": {"a": 6.81, "b": 6.83, "gamma": 90.0}}}, "values": {"surface_energy_J_per_m2": 2.0, "work_function_eV": 4.15, "tensile_surface_stress_averaged_over_directions_N_per_m": 1.1, "outer_atoms_move_out_from_slab_middle_A": {"Cr": -0.04}, "moment_within_spheres_of_topmost_atoms_μB": {"Cr": 3.46, "V": 1.94}, "their_moment_within_spheres_in_the_crystal_μB": {"Cr": 2.88, "V": 1.79}}, "ground_state": {"method": "r²SCAN", "program": "dft", "energy_above_hull_meV_per_atom": 59, "magnetic_order": "ferrimagnetic", "kind_of_order_is_decided_in_this_method": false}, "notes_on_the_results": {"notes": ["Another cut of this face gives 2.04 J/m², as the mean of its two sides.", "Another cut of this face gives 2.01 J/m².", "The remaining notes are on the crystal's structure and ground state.", "Another structure of this formula, one built by analogy with a form of Mn₂VGa, in space group Fm-3m, lies 43 meV per atom below the crystal.", "The magnetic order is undecided, since the lowest states are too close to rank with confidence.", "In its magnetic order, a distortion strains the crystal by up to 0.6% and shifts atoms by up to 0.06 Å, which is averaged out in the structure that is given."]}, "run_times": {"this_property": ["The learned potential PET-OMat, first guess at the structure, which DFT may not use (8 atoms): 12 s on 4 vCPUs (AMD EPYC).", "The learned potential PET-OMat, screening and relaxations of candidate slabs, 3 runs (at most 96 atoms): from 59 s (1 face) to 4.3 min (15 faces) on 16 vCPUs (AMD EPYC), summing to 6.3 min.", "r²SCAN relaxation in a fixed cell, 8 runs (spin-polarised, cell with vacuum): from 3.1 min (24 atoms, 64 k-points, 6 steps) to 9.8 min (48 atoms, 36 k-points, 8 steps) on 16 vCPUs (AMD EPYC), summing to 43 min.", "r²SCAN single point, 14 runs (spin-polarised): from 58 s (8 atoms, 2,016 k-points) to 9.4 min (32 atoms, 96 k-points, cell with vacuum) on 16 vCPUs, summing to 55 min.", "Together these used 28 vCPU-hours.", "These runs were for 8 cuts of its faces together."]}}